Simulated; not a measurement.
{"formula": "BaCuSeF", "space_group": "P4/nmm", "property": "point defect", "of": {"defect": "F on Se's site"}, "method": {"name": "r²SCAN supercell at one k-point, searched from several starting structures in PBEsol, relaxed in VASP, given its energies by single points in our DFT code, corrected for its size, and set against HSE06's band edges", "program": "VASP 6.6.1 for the supercells' structures, with our DFT code for their energies, our DFT code for the band edges and the permittivity, and pydefect 0.10.1 for the correction", "known_error": "This sort of defect wasn't checked systematically, but donors' levels deeper than 0.1 eV were 0.4 eV from measured ones on average, and anion vacancies' 0.6 eV; formation energies were 0.5 eV off for Schottky and Frenkel pairs, nearly all in halides, and a like calculation of neutral oxygen vacancies was 0.8 eV off. All those tests but the oxygen vacancies' had VASP's energies for the supercells, and not our DFT code's. The cells weren't relaxed again in our DFT code, which would usually change the energies only slightly."}, "notes": ["Charges from +1 to −1 were calculated, in a supercell of 64 atoms whose images lie 11.9 Å apart. There, at one mean-value k-point, away from Γ, VASP relaxed ten defect structures with PBEsol, and then, with r²SCAN, the best at each charge that the defect held. A relaxation stops, often at its first step in the second functional, once it is predicted to gain under 4 meV more in the first or 8 meV in the second, and that gain is counted. One that runs out of steps may have up to 50 meV left. The size correction (after Kumagai and Oba) uses a static permittivity of 12.3 to 13.3 by axis.", "F₂ is taken as no richer than at 1000 K and 1 bar, and all else is at 0 K.", "The remaining notes are on the crystal's structure and ground state.", "r²SCAN puts Cu's and Ag's filled d levels too high, so such a compound's gap is typically 0.6 to 1.1 eV too narrow, and can close."], "caution": "Some of these results are doubtful; see the notes after them.", "structure": {"origin_choice": 2, "cell": {"a": 4.221, "c": 9.17}, "sites": [["Ba", "2c", 0.25, 0.25, 0.3288], ["Cu", "2a", 0.75, 0.25, 0], ["Se", "2c", 0.25, 0.25, 0.8483], ["F", "2b", 0.75, 0.25, 0.5]], "relaxed_in": "r²SCAN", "starting_structure": "a calculated one from the Materials Project"}, "values": {"host_band_gap_eV": 2.55, "stable_charges": [1, -1], "further_charges_may_be_stable": true, "transition_levels": [{"charges": "+1/-1", "above_valence_band_eV": 1.1, "below_conduction_band_eV": 1.45}], "formation_energy_with_fermi_level_at_valence_band_top_eV": {"+1": 1.02, "-1": 3.22}, "formation_energy_with_fermi_level_in_mid_gap_eV": 1.95, "growth_for_these_energies": {"favours_the_defect": "most", "chemical_potentials_from_elements_at_0_K_eV": {"F": -4.02, "Se": -0.48}, "in_equilibrium_with": ["elemental Cu", "solid BaF₂ from the Materials Project"]}, "opposite_growth": {"chemical_potentials_from_elements_at_0_K_eV": {"F": -3.95, "Se": -0.17}, "in_equilibrium_with": ["solid BaCuSe₂ (structure by analogy)"], "adds_to_formation_energy_eV": 0.24}}, "ground_state": {"method": "r²SCAN", "program": "our DFT code", "energy_above_hull_meV_per_atom": 0, "magnetic_order": "none"}, "notes_on_the_results": {"notes": ["Aligned by the mean electrostatic potential, HSE06's valence-band top lies 0.64 eV below r²SCAN's, and its conduction-band bottom 0.16 eV above r²SCAN's, whose gap is 1.75 eV with the supercell's settings. Unless it is said below, a deep level stays put while those edges move, so its depth changes by that edge's shift.", "The formation energies and levels are from single points in our DFT code with r²SCAN, at the same k-point, on the structures that VASP relaxed: the perfect cell's and the defect's at charges of +1, 0 and −1. The elements' energies are our DFT code's too, as the chemical potentials are. The structures, the spins, the orbitals that decide which states count and the trapped hole's binding are VASP's. So are r²SCAN's own gap and band edges above.", "The level (+1/−1) is where those two charges cross, but the charge 0 may be stable between them, since the search for a trapped hole found only one that has at most a quarter of its orbital on any one atom, and whose depth this method can't give. The charge of +1 may not be stable at all, since the state at a charge of 0 may lie lower.", "At a charge of +1, it has 4 Ba at 2.80 to 3.04 Å and 4 F at 2.98 to 3.09 Å, where Se had 4 Cu at 2.53 Å and 4 Ba at 3.40 Å (of which 4 Cu are now 3.67 to 3.83 Å away), and lies 1.0 Å off the site. At a charge of −1, it has 4 F at 2.74 Å and 5 Ba at 2.83 to 2.98 Å, where Se had 4 Cu at 2.53 Å and 4 Ba at 3.40 Å (of which 4 Cu are now 3.42 to 3.70 Å away), and lies 1.7 Å off the site, and 2 Cu atoms have moved 0.9 Å towards the defect's site.", "These further numbers aren't settled. A state at a charge of 0 isn't counted, since a carrier might trap itself more deeply. If it is counted, then by r²SCAN's own states, at +1, 0 and −1, the metastable (0/−1) lies 0.62 eV above the valence-band top. At a charge of 0 the search for a trapped hole found one that is bound by 0.58 eV, but only 14% of it lies on its leading atom. The distortion that traps the hole costs 0.44 eV, so that its light would peak at 1.52 eV.", "Only the nearest neighbours are listed, so longer bonds may be left out. HSE06 often makes so wide a gap too narrow, by a few tenths of an eV or, in the widest, by over 2 eV, so levels may lie further from one edge or both than is given, and one just inside the true gap may be missed. The edges' error also passes into the formation energies of charged states, and of those with a shallow or localised carrier."]}, "run_times": {"this_property": ["Our DFT code, r²SCAN single point, 5 runs: from 8 s (8 atoms, 64 k-points) to 1.8 min (64 atoms, 1 k-point, spin-polarised) on 4 vCPUs, summing to 4.3 min.", "Our DFT code, HSE06 single point (8 atoms, 64 k-points): 27 s on 16 vCPUs (AMD EPYC).", "Our DFT code, r²SCAN single point with band energies (8 atoms, 128 k-points, bands at 4 k-points): 11 s on 4 vCPUs (AMD EPYC).", "Our DFT code, r²SCAN DFPT Γ-point phonons, permittivity and Born charges with their ground state (8 atoms, 100 k-points, further k-points of its own for the field's response): 45 s on 16 vCPUs (AMD EPYC).", "pydefect, finite-size charge corrections, 13 runs: 2 to 4 s each on 4 vCPUs, summing to 35 s.", "Its runs, timed or not, include those on the perfect crystal, and any on an element, but not those behind its hull of competing phases."]}}